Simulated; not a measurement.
{"step": "Si2Cl6* → SiCl2SiCl3* + Cl*", "face": "tetragonal MoSi₂(110)", "about": "Part of a network of reactions for the thermal atomic layer deposition of MoSi2 on itself. The slab was cut from the crystal at rev-vdW-DF2's lattice (a = 3.215, c = 7.867 Å), and is 6.8 Å thick, with its lowest 50% of atoms held and Mo and Si outermost. In rev-vdW-DF2 its surface energy is 8% above that of the lowest face that was tried, (112), at chemical potentials midway between those of the film's equilibria with its two neighbouring solids. In rev-vdW-DF2's tests of this slab with Cl, CO and an adatom, a finer k-mesh than the energies' moved an energy of adsorption by up to 0.005 eV (0.2%), a wider cell (where the site was the same) by 0.007 eV (0.3%), and more held layers by 0.04 eV (2.1%), where the percentages are of those energies' mean size. The film is taken to be this form of the crystal, though it may grow in another, or be amorphous.", "method": "Plane-wave PAW DFT in our DFT code. rev-vdW-DF2 made the structures and vibrations, from starts that learned potentials proposed, and r²SCAN+rVV10, optB88-vdW and RPBE are single points on those structures. optB88-vdW is close kin to rev-vdW-DF2, so their agreement shows little, and RPBE has no dispersion, so it binds large fragments too weakly. A star marks what is adsorbed. Each fragment is alone in its cell on a clean face, where a film that grows is crowded and rough. Energies are electronic, with no zero-point energy unless they say so. The slab is Mo28Si56, with its lowest 42 atoms held, in a cell of 1.25 nm² by 25 Å, with a dipole correction. Its k-mesh is 2×2 shifted for structures and 3×3 for energies, which are extrapolated from a Gaussian smearing of 0.2 eV. Each energy had a search for lower electronic states. rev-vdW-DF2's also tested for a magnet, and the other methods have spin only where it found one. Wavenumbers are with the slab held still, so by the reduced mass the stretch of a bond to one of its atoms is too low, by up to about half where that atom is much the lighter. Reactants and products are each at their lowest found, and apart, from runs that aren't among those timed here. For a metal complex that any cycle doses, a whole silane, H2, O2, O3 and N2O, that is only among the forms in which it lands from the gas. Free molecules and solids were relaxed in rev-vdW-DF2 too, in cells and meshes of their own, and each method has one cutoff for them and the slab. Atoms count as bonded within 1.22 times the sum of their covalent radii plus 0.1 Å, and hollows of different stacking aren't told apart.", "search": "The learned potential PET-MAD began 18 scans and 40 guesses with the bonds half made, and refined the lowest, which it also tried at 24 other places. Another learned potential climbed from 32 copies of the lowest tops. DFT tried 4 of the lowest paths, and a lower one may exist. Moves between sites and conformers are taken to be faster than the step. One calculator jumped between all these structures, which is the likely cause of any warning on its trajectory's energy.", "known_errors": ["Against 15 barriers of small molecules on Ru, Rh, Ir and NiAl, derived from measurements (three are those of functionals that match molecular beams, one of them RPBE), the mean absolute error was 0.41 eV (46% of the mean size) in rev-vdW-DF2, 0.50 (55%) in r²SCAN+rVV10, 0.35 (39%) in optB88-vdW and 0.16 (18%) in RPBE. On average rev-vdW-DF2 put the 7 from the gas 0.56 eV (77%) too low, the 5 splittings on the surface 0.29 eV (31%) too low and the 3 recombinations 0.28 eV (22%) too high. In rev-vdW-DF2, 29 differences between them of over 0.2 eV (0.87 on average) were 58% off, and 86% had the right sign. So rev-vdW-DF2 missed our pass mark (0.2 eV and 25%, with differences under 50% off and 85% right in sign). RPBE met it. Trends between faces are barely tested. No measured case had a halogen, a precursor or a large ligand, or was on Mo or a silicide.", "A random 162 steps were searched again on PET-MAD alone, about three times as hard and from another seed. In rev-vdW-DF2 its top was over 0.1 eV lower (about 14% of a typical barrier) in 24, and that much higher in 11. Only 10 of the lower ones were converged saddles that lead to the products, and those were at most 0.5 eV lower.", "As a test of the program alone, VASP made r²SCAN+rVV10 single points on the same structures for 1099 steps of smaller fragments without spin. Its barriers differed from our DFT code's by a mean 0.004 eV (0.6% of their mean size), and by at most 0.03."], "outcome": "The top is a saddle that was converged on DFT's forces, with a negative curvature along its mode. DFT relaxations from its two sides gave the structures before and after it. Those could stop at 0.05 eV/Å, so either may be a shelf and no true minimum.", "top_above_the_reactants_eV": {"rev-vdW-DF2": 0.06, "r²SCAN+rVV10": 0.08, "optB88-vdW": 0.06, "RPBE": 0.06, "range": "0.02 eV, of values near zero (0.02 eV without RPBE)"}, "top_above_the_free_molecule_eV": {"rev-vdW-DF2": -2.04, "r²SCAN+rVV10": -1.89, "optB88-vdW": -2.05, "RPBE": -0.01, "range": "2.04 eV, 136% of their mean size (0.16 eV without RPBE)", "signs": "too near zero to tell"}, "reaction_energy_eV": {"rev-vdW-DF2": -0.89, "r²SCAN+rVV10": -0.94, "optB88-vdW": -0.93, "RPBE": -1.05, "range": "0.16 eV, 17% of their mean size (0.05 eV without RPBE)", "signs": "agree"}, "rates": {"about": "By transition-state theory, at kT/h over the highest in free energy of the top and the two sides, with no tunnelling, diffusion or count of equivalent paths. Where two fragments meet, a constant is per site, and is to be multiplied by both coverages. The adsorbate's atoms vibrate harmonically on a rigid slab, with imaginary modes and those under 50 cm⁻¹ raised to that, which understates the entropy of what is loosely bound.", "°C": [200, 300, 400], "forward": {"rev-vdW-DF2_zero_point_change_to_the_top_eV": -0.01, "rev-vdW-DF2_prefactor_over_the_top_at_300_°C_per_s": "2.4e+12", "log10_rate_constant_per_s": {"rev-vdW-DF2": [11.8, 11.9, 12.0], "r²SCAN+rVV10": [11.6, 11.8, 11.9], "optB88-vdW": [11.8, 11.9, 12.0], "RPBE": [11.8, 11.9, 12.0], "range": [0.2, 0.1, 0.1], "range_without_RPBE": [0.2, 0.1, 0.1]}}, "backward": {"rev-vdW-DF2_zero_point_change_to_the_top_eV": 0.0, "rev-vdW-DF2_prefactor_over_the_top_at_300_°C_per_s": "9.7e+11", "log10_rate_constant_per_s": {"rev-vdW-DF2": [1.8, 3.6, 4.8], "r²SCAN+rVV10": [1.1, 3.0, 4.4], "optB88-vdW": [1.4, 3.2, 4.5], "RPBE": [0.2, 2.2, 3.7], "range": [1.6, 1.4, 1.1], "range_without_RPBE": [0.7, 0.6, 0.4]}}, "from_the_gas": {"about": "Of an ideal gas that is trapped at every collision, and then either leaves or takes this step, on 15 sites a nm².", "collisions_per_site_and_s_at_10_Pa": [4900.0, 4500.0, 4100.0], "log10_chance_per_collision": {"rev-vdW-DF2": [0.0, 0.0, 0.0], "r²SCAN+rVV10": [0.0, 0.0, 0.0], "optB88-vdW": [0.0, 0.0, 0.0], "RPBE": [-5.7, -5.5, -5.3], "range": [5.7, 5.5, 5.3], "range_without_RPBE": [0.0, 0.0, 0.0]}}}, "in_rev-vdW-DF2": {"apart": {"Si2Cl6*": "Cl to 1 Mo (×3); Si to 1 Mo and 1 Si", "Cl*": "Cl to 1 Mo", "SiCl2SiCl3*": "Si to 1 Mo; Cl to 1 Mo (×2)"}, "along_the_path": {"before": {"eV_against_the_top_on_the_structures_mesh": -0.07, "parting_Cl1–Si2_Å": 2.43, "bonded": "Cl to 1 Mo (×3); Si to 1 Mo and 1 Si"}, "top": {"eV_against_the_top_on_the_structures_mesh": 0.0, "parting_Cl1–Si2_Å": 2.86, "bonded": "Cl to 1 Mo and 1 Si; Si to 1 Mo and 1 Si; Cl to 1 Mo (×2)"}, "after": {"eV_against_the_top_on_the_structures_mesh": -0.12, "parting_Cl1–Si2_Å": 3.19, "bonded": "Cl to 1 Mo and 1 Si; Si to 1 Mo and 1 Si; Cl to 1 Mo (×2)"}}, "at_the_top": {"bonds_to_the_slab_Å": {"Cl1–Mo(s)": [2.61], "Cl1–Si(s)": [2.63], "Si2–Mo(s)": [2.57], "Si2–Si(s)": [2.86], "Cl4–Mo(s)": [2.63], "Cl7–Mo(s)": [2.66]}, "own_bonds_Å": {"Si2–Cl3": 2.1, "Si2–Cl4": 2.29, "Si2–Si5": 2.4, "Si5–Cl6": 2.07, "Si5–Cl7": 2.16, "Si5–Cl8": 2.05}, "bader_charge_e": -1.03, "bader_charges_e": {"Cl1": -0.57, "Si2": 1.23, "Cl3": -0.72, "Cl4": -0.66, "Si5": 1.83, "Cl6": -0.73, "Cl7": -0.71, "Cl8": -0.71}, "work_function_eV": {"clean": 4.45, "with_it": 4.96}, "d_band_centre_of_the_bonded_atoms_when_clean_eV": -0.11, "largest_move_of_a_slab_atom_Å": 0.23, "wavenumbers_cm-1": "74i 31 40 58 68 80 87 93 107 123 141 154 165 181 191 207 214 236 292 324 440 476 522 555", "structure_Å": "Cl1 0.00 0.00 2.19; Si2 -2.53 -1.33 2.31; Cl3 -2.87 0.07 3.84; Cl4 -4.65 -2.18 2.41; Si5 -1.60 -3.22 3.46; Cl6 0.47 -3.39 3.35; Cl7 -2.28 -5.08 2.59; Cl8 -2.15 -3.43 5.42; Si(s) 0.47 1.39 0.01; Mo(s) -1.36 -0.76 0.09; Si(s) -2.99 -2.72 -0.15; Mo(s) -5.51 -2.16 -0.08; Mo(s) -2.13 -5.13 -0.07"}}, "doubts": ["Some of these results are doubtful; see the notes after them."], "notes_on_the_results": {"doubts": ["On PET-MAD the molecule broke as it landed in 35 of 112 tries, so it probably also has a faster way to split than this one."]}, "run_times": ["a search for a fragment's poses with the learned potential PET-MAD (92 atoms): 1,335 s on 16 vCPUs (AMD EPYC).", "a search for a step's saddles with the learned potential PET-MAD (92 atoms): 1,148 s on 16 vCPUs (Intel Xeon).", "rev-vdW-DF2 search for a saddle and its ends in our DFT code, with the learned potential PET-MAD choosing the steps, 2 runs (92 atoms): 283 to 599 s each on 16 vCPUs (AMD EPYC, Intel Xeon).", "rev-vdW-DF2 relaxation of a slab in our DFT code (84 atoms): 23 s on 16 vCPUs (AMD EPYC).", "rev-vdW-DF2 single point on a slab in our DFT code, with a search for lower electronic states, 3 runs (84 to 92 atoms): 23 to 333 s each on 16 vCPUs (AMD EPYC, Intel Xeon).", "r²SCAN+rVV10 single point on a slab in our DFT code, with a search for lower electronic states, 2 runs (84 to 92 atoms): 89 to 116 s each on 16 vCPUs (AMD EPYC).", "optB88-vdW single point on a slab in our DFT code, with a search for lower electronic states, 2 runs (84 to 92 atoms): 34 to 176 s each on 16 vCPUs (AMD EPYC, Intel Xeon).", "RPBE single point on a slab in our DFT code, with a search for lower electronic states, 2 runs (84 to 92 atoms): 34 to 37 s each on 16 vCPUs (AMD EPYC).", "searches for saddles and their ends with a learned potential, and not DFT (92 atoms): 33 s on one shared H100.", "rev-vdW-DF2 force constants of an adsorbate by finite differences in our DFT code, 2 runs (92 atoms): 424 to 524 s each on 16 vCPUs (AMD EPYC, Intel Xeon)."]}